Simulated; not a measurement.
{"fragment": "Co(CH2CHCH2)(CO)3", "formula": "CoC6H5O3", "face": "CoSi₂(110)", "about": "Part of a network of reactions for the thermal atomic layer deposition of CoSi2 on itself. The slab was cut from the crystal at rev-vdW-DF2's lattice (a = 5.349 Å), and is 7.6 Å thick, with its lowest 60% of atoms held and Co and Si outermost. In rev-vdW-DF2 its surface energy is 16% above that of the lowest face that was tried, (111), at chemical potentials midway between those of the film's equilibria with its two neighbouring solids. In rev-vdW-DF2's tests of this slab with Cl, CO and an adatom, a finer k-mesh than the energies' moved an energy of adsorption by up to 0.03 eV (1.8%), a wider cell (where the site was the same) by 0.02 eV (1.3%), and more held layers by 0.03 eV (1.8%), where the percentages are of those energies' mean size.", "method": "Plane-wave PAW DFT. rev-vdW-DF2 made the structures and vibrations, from starts that learned potentials proposed, and r²SCAN+rVV10, optB88-vdW and RPBE are single points on those structures. optB88-vdW is close kin to rev-vdW-DF2, so their agreement shows little, and RPBE has no dispersion, so it binds large fragments too weakly. A star marks what is adsorbed. Each fragment is alone in its cell on a clean face, where a film that grows is crowded and rough. Energies are electronic, with no zero-point energy unless they say so. The slab is Co40Si80, with its lowest 72 atoms held, in a cell of 1.62 nm² by 27.5 Å, with a dipole correction. Its k-mesh is 2×2 shifted for structures and 2×2 shifted for energies, which are extrapolated from a Gaussian smearing of 0.2 eV. Each energy had a search for lower electronic states. rev-vdW-DF2's also tested for a magnet, and the other methods have spin only where it found one. Free molecules and solids were relaxed in rev-vdW-DF2 too, in cells and meshes of their own, and each method has one cutoff for them and the slab. Atoms count as bonded within 1.22 times the sum of their covalent radii plus 0.1 Å, and hollows of different stacking aren't told apart. Wavenumbers are with the slab held still, so by the reduced mass the stretch of a bond to one of its atoms is too low, by up to about half where that atom is much the lighter.", "search": "The learned potential PET-MAD relaxed 112 starts, which were made by bringing the free molecule down onto the face, so a form that lies behind a barrier isn't among them. It then tried 96 changes to the lowest. Another learned potential relaxed 144 more starts. DFT relaxed 4 of the proposed structures. Its metal stayed off the slab. ", "known_errors": ["Against 9 binding energies of H, O and small molecules on Ru, Rh and Ir, derived from measurements, the mean absolute error was 0.33 eV (29% of the mean size) in rev-vdW-DF2, 0.49 (43%) in r²SCAN+rVV10, 0.33 (29%) in optB88-vdW and 0.29 (25%) in RPBE. In rev-vdW-DF2, all of them were too strong. RPBE's error is mostly that of NH₃ and two alkanes, which it binds too weakly or not at all. In rev-vdW-DF2, 7 differences between them of over 0.2 eV (0.61 on average) were 25% off, and 100% had the right sign. So rev-vdW-DF2 missed our pass mark (0.2 eV and 25%, with differences under 50% off and 85% right in sign). Trends between faces are barely tested. No measured case had a halogen, a precursor or a large ligand, or was on Mo or a compound.", "In all 26 whole reactions that were checked against tabulated enthalpies (of metal halides, carbonyls and RuO₄), all four methods put the way from the gaseous precursor to the film too far uphill, by a mean 1.6 to 1.9 eV a molecule (47% to 57% of the mean size). Their spread doesn't show this error, and how it's shared among the steps is unknown.", "A random 75 early fragments were searched again, about three times as hard and from another seed. In rev-vdW-DF2 that found a state over 0.1 eV lower (3% of a mean formation energy) in 6 of them, by at most 0.8 eV. The larger ones among them had had about 50 to 65 starts on PET-MAD, where later ones have 112."], "adsorption_energy_eV": {"reaction": "Co(CH2CHCH2)(CO)3(g) → Co(CH2CHCH2)(CO)3*", "rev-vdW-DF2": -0.53, "r²SCAN+rVV10": -0.64, "optB88-vdW": -0.67, "RPBE": 0.31, "range": "0.98 eV, 182% of their mean size (0.14 eV without RPBE)", "signs": "differ, but only by RPBE's"}, "formation_energy_eV": {"reaction": "Co(solid) + 6 CH4(g) + 3 H2O(g) → Co(CH2CHCH2)(CO)3* + 12.5 H2(g)", "rev-vdW-DF2": 8.52, "r²SCAN+rVV10": 9.78, "optB88-vdW": 8.06, "RPBE": 9.93, "range": "1.87 eV, 21% of their mean size (1.72 eV without RPBE)", "signs": "agree"}, "desorption": {"about": "Whole, by detailed balance with an ideal gas, assuming that every collision sticks with no barrier, on 15 sites a nm². It may react sooner. The adsorbate's atoms vibrate harmonically on a rigid slab, with imaginary modes and those under 50 cm⁻¹ raised to that, which understates the entropy of what is loosely bound.", "°C": [200, 300, 400], "rev-vdW-DF2_zero_point_change_on_adsorbing_eV": 0.01, "free_energy_of_adsorption_at_10_Pa_eV": {"rev-vdW-DF2": [0.78, 1.04, 1.3], "r²SCAN+rVV10": [0.67, 0.93, 1.19], "optB88-vdW": [0.64, 0.9, 1.16]}, "log10_rate_constant_per_s": {"rev-vdW-DF2": [12.1, 12.9, 13.4], "r²SCAN+rVV10": [10.9, 11.9, 12.6], "optB88-vdW": [10.6, 11.6, 12.4], "range": [1.5, 1.3, 1.0]}, "unbound_at_this_structure_or_too_weakly_bound_for_a_rate_in": ["RPBE"]}, "in_rev-vdW-DF2": {"bonded": "no bond to the slab", "bonds_to_the_slab_Å": "none, and the nearest contact is 3.10 Å", "own_bonds_Å": {"Co1–C2": 2.11, "Co1–C5": 2.02, "C2–C5": 1.41, "Co1–C7": 2.11, "C5–C7": 1.41, "Co1–C10": 1.8, "C10–O11": 1.15, "Co1–C12": 1.76, "C12–O13": 1.16, "Co1–C14": 1.77, "C14–O15": 1.16}, "bader_charge_e": -0.04, "bader_charges_e": {"Co1": 0.66, "C2": -0.11, "C5": -0.08, "C7": -0.11, "C10": 0.94, "O11": -1.12, "C12": 0.93, "O13": -1.14, "C14": 0.93, "O15": -1.14}, "work_function_eV": {"clean": 5.1, "with_it": 4.95}, "largest_move_of_a_slab_atom_Å": 0.07, "wavenumbers_cm-1": "15 22 33 34 47 49 72 84 85 90 119 128 330 356 360 365 415 450 474 486 498 529 541 569 598 778 781 902 924 938 951 1010 1183 1212 1378 1463 1482 1965 1987 2035 3030 3037 3062 3119 3122", "poses_and_their_eV_above_it_on_the_structures_mesh": [["no bond to the slab", 0.0], ["no bond to the slab", 0.03]], "structure_Å": "Co1 0.00 0.00 3.95; C2 0.01 -2.11 3.80; H3 -0.13 -2.49 4.81; H4 0.81 -2.58 3.23; C5 -1.06 -1.50 3.11; H6 -1.07 -1.46 2.02; C7 -1.98 -0.73 3.87; H8 -2.24 -1.03 4.88; H9 -2.73 -0.13 3.34; C10 0.12 0.13 5.74; O11 0.23 0.27 6.88; C12 1.67 0.09 3.39; O13 2.79 0.15 3.09; C14 -0.52 1.60 3.41; O15 -0.86 2.67 3.14"}, "run_times": ["a search for a fragment's poses with the learned potential PET-MAD (135 atoms): 2,469 s on 16 vCPUs (Intel Xeon).", "relaxations with a learned potential, and not DFT (135 atoms): 44 s on one shared H100.", "rev-vdW-DF2 relaxation of a slab, 6 runs (120 to 135 atoms): 55 to 1,019 s each on 16 vCPUs (AMD EPYC, Intel Xeon).", "rev-vdW-DF2 single point on a slab, with a search for lower electronic states, 3 runs (120 to 135 atoms): 70 to 1,765 s each on 16 vCPUs (AMD EPYC, Intel Xeon).", "r²SCAN+rVV10 single point on a slab, with a search for lower electronic states, 2 runs (120 to 135 atoms): 239 to 464 s each on 16 vCPUs (AMD EPYC, Intel Xeon).", "optB88-vdW single point on a slab, with a search for lower electronic states, 2 runs (120 to 135 atoms): 33 to 127 s each on 16 vCPUs (AMD EPYC, Intel Xeon).", "RPBE single point on a slab, with a search for lower electronic states, 2 runs (120 to 135 atoms): 49 to 58 s each on 16 vCPUs (AMD EPYC).", "rev-vdW-DF2 force constants of an adsorbate by finite differences in the DFT code, 3 runs (135 atoms): 1,177 to 2,734 s each on 16 vCPUs (AMD EPYC, Intel Xeon)."]}